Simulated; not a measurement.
{"formula": "Mn2RhIr9", "space_group": "P4/mmm", "property": "electric field gradients and quadrupole couplings", "method": {"name": "r²SCAN", "program": "dft", "known_error": "These runs use the DFT code's usual PAW data, as the ground state did."}, "notes": ["The gradients are for atoms at rest. Vzz is the tensor's principal value of largest size. A coupling is the size of eQVzz/h, for the isotope's tabulated quadrupole moment Q (Stone, IAEA, INDC(NDS)-0833, 2021). A site's number counts its element's sites in the structure's order.", "Spin–orbit coupling is left out, which can move the gradients at and beside Ir. In our tests it moved some heavy elements' by next to nothing, and Bi's in Bi₂Se₃ by over half.", "The gradients are those of the magnetic state, whose order, uneven filling of the orbitals or slight distortion can give a site a gradient or an asymmetry that the structure's symmetry forbids. Where it makes a site's atoms differ, the largest is given. An NQR line leaves out the hyperfine field of that order, which would split it.", "The remaining notes are on the crystal's structure and ground state.", "r²SCAN can give a metal moments that are too large, or that the real one lacks, and can choose the wrong order."], "caution": "Some of these results are doubtful; see the notes after them.", "structure": {"cell": {"a": 3.822, "c": 11.48}, "sites": [["Mn", "2g", 0, 0, 0.3335], ["Rh", "1a", 0, 0, 0], ["Ir", "1c", 0.5, 0.5, 0], ["Ir", "2e", 0, 0.5, 0.5], ["Ir", "2h", 0.5, 0.5, 0.3341], ["Ir", "4i", 0, 0.5, 0.1668]], "relaxed_in": "r²SCAN", "starting_structure": "a calculated one from the Alexandria database"}, "values": {"sites": {"Mn": {"Vzz_1e21_V_per_m2": -0.92, "asymmetry": 0.0, "isotope": "55Mn", "quadrupole_coupling_size_MHz": 7.32, "highest_NQR_line_MHz": 2.2}, "Rh": {"Vzz_1e21_V_per_m2": 0.8, "asymmetry": 0.0}, "Ir1": {"Vzz_1e21_V_per_m2": -2.22, "asymmetry": 0.0, "Vzz_axis": "along c", "isotope": "191Ir", "quadrupole_coupling_size_MHz": 43.9, "highest_NQR_line_MHz": 21.9}, "Ir2": {"Vzz_1e21_V_per_m2": -3.62, "asymmetry": 0.19, "Vzz_axis": "at right angles to c", "isotope": "191Ir", "quadrupole_coupling_size_MHz": 71.4, "highest_NQR_line_MHz": 35.9}, "Ir3": {"Vzz_1e21_V_per_m2": -7.92, "asymmetry": 0.0, "Vzz_axis": "along c", "isotope": "191Ir", "quadrupole_coupling_size_MHz": 156, "highest_NQR_line_MHz": 78.1}, "Ir4": {"Vzz_1e21_V_per_m2": -4.33, "asymmetry": 0.19, "Vzz_axis": "at right angles to c", "isotope": "191Ir", "quadrupole_coupling_size_MHz": 85.4, "highest_NQR_line_MHz": 43.0}}}, "ground_state": {"method": "r²SCAN", "program": "dft", "energy_above_hull_meV_per_atom": 23, "magnetic_order": "antiferromagnetic"}, "notes_on_the_results": {"notes": ["By Löwdin's projections in the DFT code, Ir2's d orbitals hold 7.95 electrons, and dxy + dx²−y² − (dxz + dyz)/2 − dz² is +0.12, with z along the axis of Vzz; Ir3's d orbitals hold 7.93 electrons, and dxy + dx²−y² − (dxz + dyz)/2 − dz² is +0.07, with z along the axis of Vzz; Ir4's d orbitals hold 7.89 electrons, and dxy + dx²−y² − (dxz + dyz)/2 − dz² is +0.03, with z along the axis of Vzz. These counts move charge from anions to cations, so they compare only between sites with like neighbours, and to about 0.03 electron. A positive imbalance makes Vzz more positive, but uneven p orbitals, which aren't counted, often outweigh it.", "The gradient at Ir1, Ir2, Ir3 and Ir4 is less sure than the known error says.", "At Mn and Rh, a coarser mesh of k-points may change the gradient by up to a quarter, or by 0.04 × 10²¹ V/m² where it is small."]}, "run_times": {"this_property": ["r²SCAN single point with electric field gradients (12 atoms, 1,152 k-points, spin-polarised): 1.9 min on 16 vCPUs (Intel Xeon).", "r²SCAN single point with electric field gradients on a coarser k-mesh as a check (12 atoms, 486 k-points, spin-polarised): 3.2 min on 4 vCPUs (Intel Xeon).", "r²SCAN single point (12 atoms, 486 k-points, spin-polarised): 64 s on 16 vCPUs (Intel Xeon).", "Together these used 60 vCPU-minutes."]}}